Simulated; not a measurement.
{"formula": "MgCd4Se5", "space_group": "I-4", "property": "point defect", "of": {"defect": "In on Cd's site"}, "method": {"name": "DD-RSH-CAM supercell at one k-point, with the atoms held where r²SCAN+rVV10 left them after a search in PBEsol, and corrected for its size", "program": "VASP 6.6.1, with our DFT code for the band gap and the permittivities, and pydefect 0.10.1 for the correction", "known_error": "Seventeen donors' levels were 0.19 eV from measured ones on average, but the six deeper than 0.1 eV were 0.4 off and the worst 1.7."}, "notes": ["Charges from +1 to −1 were calculated, in a supercell of 50 atoms whose images lie 9.6 Å apart. There, at one mean-value k-point, away from Γ, VASP relaxed nine defect structures with PBEsol, and then, with r²SCAN+rVV10, the best at each charge that the defect held. A relaxation stops, often at its first step in the second functional, once it is predicted to gain under 4 meV more in the first or 8 meV in the second, and that gain is counted. One that runs out of steps may have up to 50 meV left. The size correction (after Kumagai and Oba) uses a static permittivity of 9.0.", "Only the nearest neighbours are listed, so longer bonds may be left out.", "A shallow level's depth isn't the hybrid's own, since the model takes its mass and permittivity from the study in r²SCAN.", "The remaining notes are on the crystal's structure and ground state.", "The gap in r²SCAN+rVV10 is typically 20 to 30% too narrow, by our tests."], "structure": {"cell": {"a": 9.589, "c": 6.065}, "sites": [["Mg", "2a", 0, 0, 0], ["Cd", "8g", 0.1003, 0.2984, 0.5008], ["Se", "2c", 0, 0.5, 0.25], ["Se", "8g", 0.0973, 0.8044, 0.757]], "relaxed_in": "r²SCAN+rVV10", "starting_structure": "a calculated one, made by putting other elements into a structure from the Materials Project or the Crystallography Open Database and relaxing it with the learned potential PET-OMat"}, "values": {"host_band_gap_eV": 2.51, "stable_charges": [1, 0], "transition_levels": [{"charges": "+1/0", "above_valence_band_eV": 2.49, "below_conduction_band_eV": 0.02, "kind": "shallow donor"}]}, "ground_state": {"method": "r²SCAN+rVV10", "program": "our DFT code", "energy_above_hull_meV_per_atom": 6, "magnetic_order": "none"}, "notes_on_the_results": {"notes": ["VASP then ran DD-RSH-CAM on three of the defect's structures and on the perfect cell, with the atoms held. Those are the states that were stable in r²SCAN or might become so, and the hybrid hasn't tested any other charge. The valence-band top is the perfect cell's highest level, moved by r²SCAN's step from its k-point to the true top, and the gap of 2.5 eV is DD-RSH-CAM's by our DFT code. DD-RSH-CAM's share of exact exchange falls from 100% at short range to 17% at long range, which is the inverse of the crystal's electronic permittivity, and is half way between at 0.4 Å.", "As the Fermi level rises through the gap, the defect's charge goes from +1 to 0. (+1/0) is shallow: no deeper state of its electron was found, and a hydrogen-like model with a calculated band mass of 0.14 free-electron masses binds it by roughly 0.024 eV. No negative state was found to be stable in the gap (though the crossing (+1/−1) lies only 0.46 eV inside the conduction band).", "Counting from the valence-band top, the study from r²SCAN+rVV10's energies, in HSE06's gap of 1.9 eV, has (+1/0) shallow, about 0.024 eV from the conduction-band bottom by a hydrogen-like model.", "At a charge of +1, it has 4 Se at 2.59 Å, where Cd had 4 Se at 2.64 Å.", "At a charge of −1 the extra electrons spread widely from each of the search's usual starting structures that settled in PBEsol, whose conduction band lies too low. So two distorted starting structures were relaxed again at a k-point where that band lies 0.95 eV higher. The lowest structure that kept those electrons localised was relaxed in r²SCAN+rVV10 at the usual k-point, and kept them there too."]}, "run_times": {"this_property": ["Our DFT code, r²SCAN DFPT permittivity and Born charges with their ground state (10 atoms, 96 k-points, 8×8×8 k-mesh for the density and further k-points of its own for the field's response): 1.8 min on 16 vCPUs (AMD EPYC).", "Our DFT code, RPA@r²SCAN dielectric matrix at one q-point with its ground state (10 atoms, 3 k-points, 1,163 empty bands, 150 eV screening cutoff): 73 s on 16 vCPUs (AMD EPYC).", "Our DFT code, DD-RSH-CAM single point (10 atoms, 81 k-points): 98 s on 16 vCPUs (Intel Xeon 6975P-C).", "Our DFT code, r²SCAN single point, 2 runs (10 atoms): 7 s (32 k-points) and 14 s (160 k-points) on 4 vCPUs (AMD EPYC).", "Our DFT code, r²SCAN single point with band energies, 2 runs (10 atoms, 32 k-points): 7 s (bands at 3 k-points) and 23 s (bands at 45 k-points) on 4 vCPUs (AMD EPYC).", "Our DFT code, HSE06 single point (10 atoms, 45 k-points): 44 s on 16 vCPUs (Intel Xeon).", "Our DFT code, r²SCAN single point with band energies (10 atoms, 81 k-points, bands at 4 k-points): 11 s on 4 vCPUs (AMD EPYC).", "Our DFT code, r²SCAN DFPT Γ-point phonons, permittivity and Born charges with their ground state (10 atoms, 48 k-points, 192-point k-mesh for the density and further k-points of its own for the field's response): 6.6 min on 4 vCPUs (Intel Xeon Platinum 8488C).", "pydefect, finite-size charge corrections, 16 runs: 2 to 3 s each on 4 vCPUs, summing to 35 s.", "Its runs, timed or not, include those on the perfect crystal, and the semilocal search for the defect's structures."]}}